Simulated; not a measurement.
{"formula": "K2Pb2Te2Se", "space_group": "C2/m", "property": "spin–orbit splittings at the band edges", "method": {"name": "r²SCAN with spin–orbit coupling", "program": "dft", "known_error": "In our tests on 11 semiconductors with no atom heavier than tellurium, r²SCAN's split-off energies were typically 5% under the measured ones (in Carrier and Wei, arXiv:cond-mat/0403409), while its gaps are usually too narrow, and its spin splittings have had only one test against measurement (Sakano et al., arXiv:1205.3005)."}, "notes": ["The bands, and so the gap, were made self-consistent with spin–orbit coupling, with no atom moved.", "The crystal has an inversion, which with time reversal keeps every level twofold, so no band's spins are split.", "The ground state's gap with the coupling is from another run, whose band edges were sought in another way.", "Coordinates of k are in the reciprocal axes of the conventional cell.", "The remaining notes are on the crystal's structure and ground state.", "Without spin–orbit coupling, the gap in r²SCAN+rVV10 of a compound of Pb, Bi or Po can be far wider than the real one, as it is in PbTe and Bi₂Te₃.", "With spin–orbit coupling a gap in r²SCAN+rVV10 is usually too narrow, so it needn't be nearer the real one than the gap without."], "caution": "Some of these results are doubtful; see the notes after them.", "structure": {"cell": {"a": 16.015, "b": 4.721, "c": 8.059, "beta": 116.21}, "sites": [["K", "4i", 0.4721, 0, 0.2476], ["Pb", "4i", 0.1952, 0, 0.2684], ["Te", "4i", 0.1538, 0, 0.602], ["Se", "2a", 0, 0, 0]], "relaxed_in": "r²SCAN+rVV10", "starting_structure": "a calculated one from the Alexandria database"}, "values": {"r²SCAN_gap_without_the_coupling_eV": 0.93, "r²SCAN_gap_with_the_coupling_eV": 0.47, "valence_top_at": "near k = (1, 0.08, 0)", "conduction_bottom_at": "zone-boundary point k = (0, 0, 0.5)", "valence_spin_splitting_meV": 0, "valence_spin_splitting_coefficient_α_eV_Å": 0, "conduction_spin_splitting_meV": 0, "conduction_spin_splitting_coefficient_α_eV_Å": 0}, "ground_state": {"method": "r²SCAN+rVV10", "program": "dft", "energy_above_hull_meV_per_atom": 94, "magnetic_order": "none"}, "notes_on_the_results": {"notes": ["In so narrow a gap the coupling may have inverted the bands, which this calculation doesn't check.", "Without the coupling, the conduction edge at the zone-boundary point k = (0, 0, 0.5) has three levels within 1.04 eV. With it, the second pair of levels there lies 1.05 eV higher than the first, and the third 1.73 eV higher. The closest fit to one threefold level has a split-off energy of 1.17 eV. That doesn't count as a value, since levels so far apart may be unrelated, and fit by chance.", "Without the coupling, the valence edge isn't a threefold level that lies clear of the other bands, so it gets no split-off energy."]}, "run_times": {"this_property": ["r²SCAN single point, 2 runs (7 atoms): 8 s (36 k-points) and 14 s (144 k-points) on 4 vCPUs (Intel Xeon).", "r²SCAN single point with band energies, 4 runs (7 atoms, 36 k-points): from 11 s (bands at 37 k-points) to 20 s (bands at 86 k-points) on 4 vCPUs (Intel Xeon), summing to 57 s.", "r²SCAN+SOC single point with band energies (7 atoms, 36 k-points, with a search for the band edges over many further k-points): 12 s on 16 vCPUs (Intel Xeon).", "Together these used 8.5 vCPU-minutes."]}}